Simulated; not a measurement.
{"formula": "Pd15CuIn4", "space_group": "P4/mmm", "property": "optical response and colour of a metal", "method": {"name": "r²SCAN", "program": "dft", "known_error": "In our tests on 21 metals, its reflectance near 633 nm missed the measured one by 4 percentage points in the median, but by 19 to 28 in copper, TiN and AuAl₂, and in an earlier test by 38 in VN."}, "notes": ["The spectrum is that of independent particles, without local fields or spin–orbit coupling. The free electrons' damping isn't calculated, but taken as 0.1 eV. The transitions between bands are smeared by 0.1 eV, and their lifetimes, which would smooth peaks and dips, are left out.", "A reflectance is a flat surface's at normal incidence, and the colour is that of its mirror reflection in daylight. They and ε are means over polarisations. The film is free-standing and has that mean ε, and the sunlight is AM1.5G. The sphere is far smaller than the wavelength, and a value for a range is a mean over photon energy.", "The lowest plasmon is taken as the first energy at which ε₁ rises through zero with an ε₂ under 2, or under 5 if that zero is sharp."], "values": {"unscreened_plasma_energy_of_free_electrons_eV": 4.19, "least_unscreened_plasma_energy_over_polarisations_eV": 3.77, "polarisation_of_plasmon_and_onset": "across c", "lowest_plasmon_eV": null, "interband_onset_eV": null, "reflectance_percent": {"450 nm": 57, "550 nm": 65, "633 nm": 61, "650 nm": 61}, "permittivity_at_633_nm": {"ε1": -6.4, "ε2": 22}, "interband_ε2": {"0.5 eV": 121, "0.75 eV": 61, "1 eV": 30, "1.25 eV": 24, "1.5 eV": 23, "2 eV": 22, "3 eV": 9.8, "5 eV": 5.5}, "plasmonic_quality_−ε1/ε2_at_633_nm": 0.29, "colour_CIELAB": {"L*": 84, "a*": -4, "b*": 5, "C*": 7}, "sunlight_absorbed_by_an_opaque_piece_percent": 34, "daylight_through_a_10_nm_film_percent": 22, "width_of_hyperbolic_range_eV": 0.0, "absorption_of_a_small_sphere_in_water_um2_per_um3": {"400 to 700 nm": 18, "700 to 1350 nm": 5.1}, "mean_interband_ε2_from_800_to_2500_nm": 45}, "structure": {"cell": {"a": 3.99, "c": 19.622}, "sites": [["Pd", "1a", 0, 0, 0], ["Pd", "2e", 0, 0.5, 0.5], ["Pd", "2g", 0, 0, 0.1928], ["Pd", "2g", 0, 0, 0.3972], ["Pd", "4i", 0, 0.5, 0.0925], ["Pd", "4i", 0, 0.5, 0.2952], ["Cu", "1c", 0.5, 0.5, 0], ["In", "2h", 0.5, 0.5, 0.1943], ["In", "2h", 0.5, 0.5, 0.3981]], "relaxed_in": "r²SCAN", "starting_structure": "a calculated one from the Alexandria database"}, "ground_state": {"method": "r²SCAN", "program": "dft", "energy_above_hull_meV_per_atom": 33, "magnetic_order": "none"}, "notes_on_the_results": {"notes": ["The free electrons' plasma energy is 4.19 eV (4.4 across c and 3.8 along c). The plasmon is given for light polarised across c, where the crystal conducts best. That polarisation's ε₁ first rises through zero at 6.63 eV, but with an ε₂ of 3.5 that is too damped to count as a plasmon. With such a loss a zero counts only if its width is under a fifth of its energy, and this one's width is more than that energy. That polarisation has no plasmon up to 24 eV.", "Up to 8 eV, the mean ε₂ of the transitions between bands has a local peak of 7.7 at 4.6 eV. For light polarised across c, the ε₂ of the transitions between bands is already over 1 at 0.3 eV, the lowest energy that is looked at, so no onset is given.", "At 633 nm, depending on the polarisation, it reflects 62% across c and 59% along c, a contrast of 3 points.", "The absorption of a small sphere of it in water has no strong, clear peak between 0.5 and 5 eV, but rises to 91 μm² per μm³ by 5 eV. The sphere's plasmon needs ε₁ near −3.5 and a small ε₂.", "From 6.82 eV to 6.97 eV, ε₁ is negative for one polarisation and positive for another. But to count as hyperbolic it has to be larger in size than ε₂ in both, and no such range is 0.05 eV wide. Within that stretch it comes nearest at 6.90 eV, where ε is −0.05 + 3.4i across c and 0.05 + 3.4i along c."]}, "run_times": {"this_property": ["r²SCAN single point with independent-particle optics (20 atoms, 256 k-points, 128-point k-mesh for the optics, 342 bands, k·p interpolation between the k-points): 13 min on 4 vCPUs (Intel Xeon)."]}}